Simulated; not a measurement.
{"formula": "YSc3Fe8", "space_group": "R3m", "property": "magnetic ground state among collinear orders", "method": {"name": "r²SCAN", "program": "dft", "known_error": "On metals of V to Ni other than oxides and halides in our tests, it told rightly whether a magnet has a net moment or is an antiferromagnet in 82 of 96, made strong magnets' net moments 14% too large on average, and gave moments to 13 of 22 that have no magnetic order. Its competing phases and elements may have used any of our builds. Put on one zero, their energies agreed within 0.13 meV per atom in nine of ten, but about one magnetic run in fifty ended in another state."}, "notes": ["The moments are spins alone, and a site's is that within a sphere whose radius is about 0.4 of its atom's shortest bond.", "A label such as Sc1 counts that element's sites, in the structure's order.", "Moments that are too large can reverse the polarisation's sign, as they do in iron.", "r²SCAN puts the magnetic metals Cr, Fe and Co too low in energy beside many of their compounds, so one that has been made can seem unstable, most of all where that element is among its competing phases.", "In our tests r²SCAN made most magnetic metals' net moments too large, a few by over half. A weak moment can be several times too large, and even a large one may not be real."], "caution": "Some of these results are doubtful; see the notes after them.", "structure": {"cell": {"a": 5.037, "c": 24.726}, "sites": [["Y", "3a", 0, 0, 0], ["Sc", "3a", 0, 0, 0.1264], ["Sc", "3a", 0, 0, 0.4997], ["Sc", "3a", 0, 0, 0.6228], ["Fe", "3a", 0, 0, 0.312], ["Fe", "3a", 0, 0, 0.8126], ["Fe", "9b", 0.1659, 0.8341, 0.3975], ["Fe", "9b", 0.1674, 0.8326, 0.8941]], "relaxed_in": "r²SCAN", "starting_structure": "a calculated one from the Alexandria database"}, "values": {"magnetic_order": "ferrimagnetic", "kind_of_order_is_decided_in_this_method": true, "net_moment_μB_per_formula_unit": 13.87, "magnetisation_T": 0.89, "site_moments_μB": {"Y": -0.52, "Sc1": -0.72, "Sc2": -0.73, "Sc3": -0.78, "Fe1": 2.53, "Fe2": 2.47, "Fe3": 2.51, "Fe4": 2.5}, "spin_polarisation_at_fermi_level_percent": -53, "list_of_orders": [{"order": "parallel spins on Fe1, Fe2, Fe3 and Fe4 with Y, Sc1, Sc2 and Sc3 opposed", "energy_meV_per_magnetic_atom": 0}, {"order": "spins opposed in none of the Fe2–Fe4 pairs at 2.49 Å, none of the Fe2–Fe3 pairs at 2.49 Å, none of the Fe1–Fe4 pairs at 2.54 Å and all of the Fe1–Fe3 pairs at 2.56 Å", "energy_meV_per_magnetic_atom": 62}, {"order": "spins opposed in none of the Fe2–Fe4 pairs at 2.49 Å, none of the Fe2–Fe3 pairs at 2.49 Å, all of the Fe1–Fe4 pairs at 2.54 Å and none of the Fe1–Fe3 pairs at 2.56 Å", "energy_meV_per_magnetic_atom": 66}, {"order": "spins opposed in all of the Fe2–Fe4 pairs at 2.49 Å, none of the Fe2–Fe3 pairs at 2.49 Å, none of the Fe1–Fe4 pairs at 2.54 Å and none of the Fe1–Fe3 pairs at 2.56 Å", "energy_meV_per_magnetic_atom": 72}, {"order": "spins opposed in none of the Fe2–Fe4 pairs at 2.49 Å, none of the Fe2–Fe3 pairs at 2.49 Å, all of the Fe1–Fe4 pairs at 2.54 Å and all of the Fe1–Fe3 pairs at 2.56 Å", "energy_meV_per_magnetic_atom": 89}]}, "ground_state": {"method": "r²SCAN", "program": "dft", "energy_above_hull_meV_per_atom": 24}, "notes_on_the_results": {"notes": ["By their coarse meshes of k-points, the list's energies can be several meV off.", "The polarisation is averaged over about 0.1 eV, and is negative since it favours the minority spin.", "This is the lowest state found from 20 collinear starts. The list's distances and energies, per Fe, are from rougher runs with fewer k-points, on the structure relaxed from parallel spins. An order that turns over less often, as with two layers up and two down, or unevenly, as with one spin in four, lies closer to parallel spins, at +47 meV per Fe with the full k-points, but isn't counted as the best other state. At least one more order whose period is longer than the shortest in its direction lies closer too, and isn't counted either. The list leaves out further states, from +70 up."]}}